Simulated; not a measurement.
{"step": "W(C2H5)F5* + H* → WF5* + C2H6*", "face": "W(110)", "about": "Part of a network of reactions for the thermal atomic layer deposition of W on itself. The slab was cut from the crystal at rev-vdW-DF2's lattice (a = 3.172 Å), and is 6.7 Å thick, with its lowest 50% of atoms held. In rev-vdW-DF2's tests of this slab with Cl, CO and an adatom, a finer k-mesh than the energies' moved an energy of adsorption by up to 0.04 eV (2.1%), a wider cell (where the site was the same) by 0.010 eV (0.5%), and more held layers by 0.02 eV (0.8%), where the percentages are of those energies' mean size.", "method": "Plane-wave PAW DFT in our DFT code. rev-vdW-DF2 made the structures and vibrations, from starts that learned potentials proposed, and r²SCAN+rVV10, optB88-vdW and RPBE are single points on those structures. optB88-vdW is close kin to rev-vdW-DF2, so their agreement shows little, and RPBE has no dispersion, so it binds large fragments too weakly. A star marks what is adsorbed. Each fragment is alone in its cell on a clean face, where a film that grows is crowded and rough. Energies are electronic, with no zero-point energy unless they say so. The slab is W64, with its lowest 32 atoms held, in a cell of 1.14 nm² by 25 Å, with a dipole correction. Its k-mesh is 3×3 for structures and 3×3 for energies, which are extrapolated from a Gaussian smearing of 0.2 eV. Each energy had a search for lower electronic states. rev-vdW-DF2's also tested for a magnet, and the other methods have spin only where it found one. Wavenumbers are with the slab held still, so by the reduced mass the stretch of a bond to one of its atoms is too low, by up to about half where that atom is much the lighter. Reactants and products are each at their lowest found, and apart, from runs that aren't among those timed here. Atoms count as bonded within 1.22 times the sum of their covalent radii plus 0.1 Å, and hollows of different stacking aren't told apart.", "search": "The learned potential PET-MAD began 36 scans and 80 guesses with the bonds half made, and refined the lowest, which it also tried at 24 other places. Another learned potential climbed from 32 copies of the lowest tops. DFT tried 3 of the lowest paths, and a lower one may exist. Moves between sites and conformers are taken to be faster than the step. One calculator jumped between all these structures, which is the likely cause of any warning on its trajectory's energy.", "known_errors": ["Against 15 barriers of small molecules on Ru, Rh, Ir and NiAl, derived from measurements (three are those of functionals that match molecular beams, one of them RPBE), the mean absolute error was 0.41 eV (46% of the mean size) in rev-vdW-DF2, 0.50 (55%) in r²SCAN+rVV10, 0.35 (39%) in optB88-vdW and 0.16 (18%) in RPBE. On average rev-vdW-DF2 put the 7 from the gas 0.56 eV (77%) too low, the 5 splittings on the surface 0.29 eV (31%) too low and the 3 recombinations 0.28 eV (22%) too high. In rev-vdW-DF2, 29 differences between them of over 0.2 eV (0.87 on average) were 58% off, and 86% had the right sign. So rev-vdW-DF2 missed our pass mark (0.2 eV and 25%, with differences under 50% off and 85% right in sign). RPBE met it. Trends between faces are barely tested. No measured case had a halogen, a precursor or a large ligand, or was on Mo or a silicide.", "In all 26 whole reactions that were checked against tabulated enthalpies (of metal halides, carbonyls and RuO₄), all four methods put the way from the gaseous precursor to the film too far uphill, by a mean 1.6 to 1.9 eV a molecule (47% to 57% of the mean size). Their spread doesn't show this error, and how it's shared among the steps is unknown.", "A random 162 steps were searched again on PET-MAD alone, about three times as hard and from another seed. In rev-vdW-DF2 its top was over 0.1 eV lower (about 14% of a typical barrier) in 24, and that much higher in 11. Only 10 of the lower ones were converged saddles that lead to the products, and those were at most 0.5 eV lower.", "As a test of the program alone, VASP made r²SCAN+rVV10 single points on the same structures for 1099 steps of smaller fragments without spin. Its barriers differed from our DFT code's by a mean 0.004 eV (0.6% of their mean size), and by at most 0.03."], "outcome": "On the lowest proposed path DFT couldn't converge this step's saddle, so the barrier is only an estimate, which may be too high or too low. The top is no stationary point: DFT relaxed it with its reacting coordinates held where PET-MAD's path was highest, and with springs on any other bond within the adsorbate that was about to part. ", "in_rev-vdW-DF2": {"apart": {"H*": "H to 3 W", "WF5*": "W to 4 W; F to 1 W (×4)", "C2H6*": "no bond to the slab"}, "at_the_top": {"bonds_to_the_slab_Å": {"W1–W(s)": [2.58, 3.1, 3.14, 3.31], "F9–W(s)": [2.09], "F10–W(s)": [2.17], "F11–W(s)": [2.19], "F12–W(s)": [2.08], "H14–W(s)": [1.94]}, "own_bonds_Å": {"W1–C2": 2.29, "C2–C5": 1.51, "W1–F9": 2.06, "W1–F10": 2.02, "W1–F11": 2.07, "W1–F12": 2.42, "W1–F13": 1.94, "W1–H14": 1.83}, "bader_charge_e": -1.63, "bader_charges_e": {"W1": 1.98, "C2": -0.23, "C5": 0.04, "F9": -0.67, "F10": -0.67, "F11": -0.68, "F12": -0.69, "F13": -0.62}, "work_function_eV": {"clean": 5.02, "with_it": 5.29}, "d_band_centre_of_the_bonded_atoms_when_clean_eV": 0.0, "largest_move_of_a_slab_atom_Å": 0.19, "wavenumbers_cm-1": "181i 89i 59 65 96 107 138 159 179 197 214 250 275 296 312 319 345 369 383 385 420 437 457 518 586 704 804 950 1025 1057 1176 1196 1331 1350 1403 1423 1473 2834 2850 2933 2962 3037"}}, "notes": ["W(C2H5)F5* has no energy, as it relaxed to W(C2H5)F4* + F*."], "run_times": ["a search for a fragment's poses with the learned potential PET-MAD (77 atoms): 939 s on 16 vCPUs (Intel Xeon).", "a search for a step's saddles with the learned potential PET-MAD (78 atoms): 4,309 s on 16 vCPUs (Intel Xeon).", "rev-vdW-DF2 search for a saddle and its ends in our DFT code, with the learned potential PET-MAD choosing the steps, 2 runs (78 atoms): 3,938 to 4,811 s each on 16 vCPUs (AMD EPYC, Intel Xeon).", "rev-vdW-DF2 relaxation of a slab in our DFT code (64 atoms): 78 s on 16 vCPUs (Intel Xeon).", "rev-vdW-DF2 single point on a slab in our DFT code, with a search for lower electronic states, 3 runs (64 to 78 atoms): 122 to 981 s each on 16 vCPUs (AMD EPYC, Intel Xeon).", "r²SCAN+rVV10 single point on a slab in our DFT code, with a search for lower electronic states, 2 runs (64 to 78 atoms): 151 to 321 s each on 16 vCPUs (AMD EPYC, Intel Xeon).", "optB88-vdW single point on a slab in our DFT code, with a search for lower electronic states, 2 runs (64 to 78 atoms): 45 to 80 s each on 16 vCPUs (AMD EPYC).", "RPBE single point on a slab in our DFT code, with a search for lower electronic states, 2 runs (64 to 78 atoms): 29 to 114 s each on 16 vCPUs (AMD EPYC, Intel Xeon).", "searches for saddles and their ends with a learned potential, and not DFT (78 atoms): 42 s on one shared H100.", "rev-vdW-DF2 force constants of an adsorbate by finite differences in our DFT code, 3 runs (78 atoms): 549 to 1,181 s each on 16 vCPUs (AMD EPYC)."]}